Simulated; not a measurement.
{"formula": "ThRh3", "space_group": "Pm-3m", "property": "an error bar on a formation energy", "method": {"name": "BEEF-vdW's ensemble, starting from the crystal as relaxed in r²SCAN", "program": "VASP 6.6.1", "settings": {"compare": "elements"}, "run_in": "BEEF-vdW", "as_run": ["Energies in BEEF-vdW, by VASP. Each spread is one standard deviation over its ensemble of functionals, with the structures and densities held.", "The crystal was relaxed again in BEEF-vdW, without spin, as its ground state had no moments, and its volume grew by 3.7%."], "by_quantity": ["formation energy: BEEF-vdW, with its ensemble's spread"], "in_general": "The crystal, its elements and competing phases are relaxed in BEEF-vdW, which has an ensemble of variants (Wellendorff et al., 2012). All variants are GGAs with the same dispersion, so their spread misses shared errors. Of our 124 nonmagnetic compounds, 65% had a measured enthalpy within one spread. BEEF-vdW's formation enthalpies averaged 0.18 eV per atom too shallow for insulators, 0.12 for carbides, nitrides and borides, and about right for intermetallics. VASP gives the energies, their parts, forces and stresses, and ASE makes the ensemble's members from the parts. Our own scripts step the structures to their minima, take differences between phases, and work out the members' spread and shares."}, "notes": ["Energies in BEEF-vdW, by VASP. Each spread is one standard deviation over its ensemble of functionals, with the structures and densities held.", "It wasn't set against any competing phase."], "structure": {"cell": {"a": 4.103}, "sites": [["Th", "1a", 0, 0, 0], ["Rh", "3c", 0, 0.5, 0.5]], "relaxed_in": "r²SCAN", "starting_structure": "a measured one from the Crystallography Open Database"}, "values": {"formation_energy_in_BEEF-vdW_in_eV_per_atom": -0.741, "spread_of_the_formation_energy_over_BEEF-vdW's_ensemble_in_eV_per_atom": 0.086}, "notes_on_the_results": {"notes": ["The crystal was relaxed again in BEEF-vdW, without spin, as its ground state had no moments, and its volume grew by 3.7%.", "Formation energy: −0.741 eV per atom, with a spread of 0.086, from fcc Th (space group Fm-3m) and fcc Rh (space group Fm-3m)."], "on_the_method": {"uncertainty_of_the_calculation": {"formation energy": "0.09 eV per atom"}}}, "run_times": {"this_calculation": ["VASP, BEEF-vdW single point (4 atoms, 5×5×5 k-mesh, light settings): 15 s on 16 vCPUs (AMD EPYC).", "The learned potential PET-OMat, finite-difference Hessian to precondition DFT's relaxation, 2 runs (4 atoms): 7 to 8 s each on 4 vCPUs (AMD EPYC).", "VASP, BEEF-vdW relaxation, 2 runs (4 atoms, 3 steps): 2.3 min (250 k-points) and 2.6 min (1,458 k-points) on 16 vCPUs (AMD EPYC).", "VASP, BEEF-vdW single point with its error ensemble, 3 runs: from 16 s (1 atom, 15×15×15 k-mesh) to 52 s (4 atoms, 1,458 k-points) on 16 vCPUs (AMD EPYC), summing to 96 s.", "Together these used 1.8 vCPU-hours."]}}